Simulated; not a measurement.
{"formula": "BaAu3In2", "space_group": "Cmcm", "property": "optical response and colour of a metal", "method": {"name": "r²SCAN", "program": "dft", "known_error": "In our tests on 21 metals, its reflectance near 633 nm missed the measured one by 4 percentage points in the median, but by 19 to 28 in copper, TiN and AuAl₂, and in an earlier test by 38 in VN."}, "notes": ["The spectrum is that of independent particles, without local fields or spin–orbit coupling. The free electrons' damping isn't calculated, but taken as 0.1 eV. The transitions between bands are smeared by 0.1 eV, and their lifetimes, which would smooth peaks and dips, are left out.", "A reflectance is a flat surface's at normal incidence, and the colour is that of its mirror reflection in daylight. They and ε are means over polarisations. The film is free-standing and has that mean ε, and the sunlight is AM1.5G. The sphere is far smaller than the wavelength, and a value for a range is a mean over photon energy.", "r²SCAN puts the filled d bands of Au too high, so any transitions from them begin too low, in a true metal by some tenths of an eV.", "The lowest plasmon is taken as the first energy at which ε₁ rises through zero with an ε₂ under 2, or under 5 if that zero is sharp. The strongest peak of energy loss can lie far higher. Over 8 eV ε₁ often grazes zero, so the plasmon can be many eV wide, and another zero could have counted. Its energy hasn't been tested against measurement."], "structure": {"cell": {"a": 11.26, "b": 8.628, "c": 6.228}, "sites": [["Ba", "4c", 0, 0.1776, 0.25], ["Au", "4c", 0, 0.5771, 0.25], ["Au", "8g", 0.171, 0.8012, 0.25], ["In", "8e", 0.2986, 0, 0]], "relaxed_in": "r²SCAN", "starting_structure": "a calculated one from the Alexandria database"}, "values": {"unscreened_plasma_energy_of_free_electrons_eV": 4.0, "least_unscreened_plasma_energy_over_polarisations_eV": 3.28, "polarisation_of_plasmon_and_onset": "along c", "lowest_plasmon_eV": 8.86, "interband_onset_eV": null, "reflectance_percent": {"450 nm": 56, "550 nm": 57, "633 nm": 64, "650 nm": 64}, "permittivity_at_633_nm": {"ε1": -9.1, "ε2": 17}, "interband_ε2": {"0.5 eV": 63, "0.75 eV": 45, "1 eV": 41, "1.25 eV": 28, "1.5 eV": 23, "2 eV": 16, "3 eV": 8.8, "5 eV": 4.1}, "plasmonic_quality_−ε1/ε2_at_633_nm": 0.53, "colour_CIELAB": {"L*": 81, "a*": 3, "b*": 2, "C*": 4}, "sunlight_absorbed_by_an_opaque_piece_percent": 36, "daylight_through_a_10_nm_film_percent": 29, "width_of_hyperbolic_range_eV": 0.0, "absorption_of_a_small_sphere_in_water_um2_per_um3": {"400 to 700 nm": 21, "700 to 1350 nm": 4.9}, "mean_interband_ε2_from_800_to_2500_nm": 38}, "ground_state": {"method": "r²SCAN", "program": "dft", "energy_above_hull_meV_per_atom": 29, "magnetic_order": "none"}, "notes_on_the_results": {"notes": ["The free electrons' plasma energy is 4.00 eV (3.3 along a, 4.2 along b and 4.4 along c). The plasmon is given for light polarised along c, where the crystal conducts best. That polarisation's ε₁ first rises through zero at 1.35 eV, but with an ε₂ of 20 that is too damped to count as a plasmon. The lowest zero that is sharp, or has little loss, is the plasmon at 8.86 eV.", "For light polarised along c, the ε₂ of the transitions between bands is already over 1 at 0.3 eV, the lowest energy that is looked at, so no onset is given. A clear window, in which it stays under 1 just above the plasmon, is looked for only where the plasmon lies under 5 eV.", "At 633 nm, depending on the polarisation, it reflects 65% along a, 61% along b and 65% along c, a contrast of 5 points by the unrounded values.", "The absorption of a small sphere of it in water has no strong, clear peak between 0.5 and 5 eV, but rises to 112 μm² per μm³ by 5 eV. The sphere's plasmon needs ε₁ near −3.5 and a small ε₂.", "From 0.63 eV to 1.12 eV, ε₁ is negative for one polarisation and positive for another, and that is the widest of several such stretches. But to count as hyperbolic it has to be larger in size than ε₂ in both, and no such range is 0.05 eV wide. Within that stretch it comes nearest at 0.88 eV, where ε is 22 + 42i along a, −43 + 50i along b and −20 + 37i along c."]}, "run_times": {"this_property": ["r²SCAN single point with independent-particle optics (12 atoms, 200 k-points, 100-point k-mesh for the optics, 188 bands, k·p interpolation between the k-points): 2.8 min on 4 vCPUs (AMD EPYC)."]}}